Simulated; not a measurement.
{"formula": "KTl2GaF6", "space_group": "Fm-3m", "property": "spin–orbit splittings at the band edges", "method": {"name": "r²SCAN with spin–orbit coupling", "program": "dft", "known_error": "In our tests on 11 semiconductors with no atom heavier than tellurium, r²SCAN's split-off energies were typically 5% under the measured ones (in Carrier and Wei, arXiv:cond-mat/0403409), while its gaps are usually too narrow, and its spin splittings have had only one test against measurement (Sakano et al., arXiv:1205.3005)."}, "notes": ["The bands, and so the gap, were made self-consistent with spin–orbit coupling, with no atom moved.", "The crystal has an inversion, which with time reversal keeps every level twofold, so no band's spins are split.", "The remaining notes are on the crystal's structure and ground state.", "Without spin–orbit coupling, the gap in r²SCAN of a halide of Tl or Pb is typically about 10% too narrow.", "With spin–orbit coupling a gap in r²SCAN is usually too narrow, so it needn't be nearer the real one than the gap without."], "values": {"r²SCAN_gap_without_the_coupling_eV": 5.05, "r²SCAN_gap_with_the_coupling_eV": 4.8, "valence_top_at": "X", "conduction_bottom_at": "X", "valence_spin_splitting_meV": 0, "valence_spin_splitting_coefficient_α_eV_Å": 0, "conduction_spin_splitting_meV": 0, "conduction_spin_splitting_coefficient_α_eV_Å": 0}, "structure": {"cell": {"a": 8.78}, "sites": [["K", "4a", 0, 0, 0], ["Tl", "8c", 0.25, 0.25, 0.25], ["Ga", "4b", 0.5, 0.5, 0.5], ["F", "24e", 0.2843, 0, 0]], "relaxed_in": "r²SCAN", "starting_structure": "a calculated one from the Materials Project"}, "ground_state": {"method": "r²SCAN", "program": "dft", "energy_above_hull_meV_per_atom": 9, "magnetic_order": "none"}, "notes_on_the_results": {"notes": ["Without the coupling, neither edge is a threefold level that lies clear of the other bands, so no split-off energy is given.", "The remaining notes are on the crystal's structure and ground state.", "The crystal lies 9 meV per atom above another structure of this formula, one built by analogy with a form of Rb₂KGaF₆, in space group I4/m."]}, "run_times": {"this_property": ["r²SCAN+SOC single point with band energies (10 atoms, 4×4×4 k-mesh, with a search for the band edges over many further k-points): 5 s on 16 vCPUs (AMD EPYC)."]}}